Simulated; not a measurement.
{"formula": "CsHSi2O5", "space_group": "Pnma", "property": "effective masses", "method": {"name": "r²SCAN without spin–orbit coupling or phonons, as the bare bands' conductivity masses, averaged over each edge's carriers at 300 K", "program": "The DFT code and BoltzTraP2 26.3.1", "known_error": "We have no test on bands as narrow as its holes', whose masses depend strongly on the functional, and whose real carriers often hop as small polarons, while in our tests the electrons' masses of 12 semiconductors were 8% off HSE06's."}, "notes": ["A carrier's mass is the harmonic mean over directions.", "The distance to the next band is the least at one k-point, among the states within 0.1 eV of the edge.", "Coordinates of k are in the reciprocal axes of the conventional cell.", "The remaining notes are on the crystal's structure and ground state.", "The gap in r²SCAN is typically 20 to 30% too narrow, by our tests."], "structure": {"cell": {"a": 4.984, "b": 8.84, "c": 12.866}, "sites": [["Cs", "4c", 0.0721, 0.25, 0.4436], ["H", "4a", 0, 0, 0], ["Si", "8d", 0.027, 0.5701, 0.1818], ["O", "4c", 0.4508, 0.25, 0.6556], ["O", "8d", 0.1036, 0.027, 0.0822], ["O", "8d", 0.221, 0.532, 0.2808]], "relaxed_in": "r²SCAN", "starting_structure": "a calculated one from the Materials Project"}, "values": {"electron_mass_mₑ": 0.5, "electron_masses_by_direction_mₑ": {"along c": 0.45, "along a": 0.53, "along b": 0.53}, "electron_density_of_states_mass_mₑ": 0.5, "effective_density_of_conduction_states_at_300_K_per_cm3": 8.9e+18, "conduction_bottom_at": "Γ", "distance_to_the_next_conduction_band_eV": 0.95, "hole_mass_mₑ": 7.9, "hole_masses_by_direction_mₑ": {"along c": 3.9, "along b": 13, "along a": 22}, "hole_density_of_states_mass_mₑ": 11, "effective_density_of_valence_states_at_300_K_per_cm3": 9.6e+20, "valence_top_at": "zone-boundary point k = (0, 0.5, 0)", "distance_to_the_next_valence_band_eV": 0.0}, "ground_state": {"method": "r²SCAN", "program": "dft", "energy_above_hull_meV_per_atom": 0, "magnetic_order": "none"}, "notes_on_the_results": {"notes": ["Two bands meet at the valence top."]}, "run_times": {"this_property": ["r²SCAN single point with band energies, 6 runs (36 atoms, 24 k-points): from 15 s (bands at 21 k-points) to 38 s (bands at 320 k-points) on 16 vCPUs (AMD EPYC), summing to 2.9 min.", "r²SCAN single point with band energies (36 atoms, 24 k-points, bands at 1 k-point): 21 s on 4 vCPUs (AMD EPYC).", "BoltzTraP2, band interpolation and Boltzmann transport (36 atoms, 11 bands, 427 irreducible k-points): 17 s on 4 vCPUs (AMD EPYC).", "Together these used 48 vCPU-minutes."]}}